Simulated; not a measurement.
{"formula": "Sr3Ge4Si2", "space_group": "C2/m", "property": "plasma frequency and Fermi velocity", "method": {"name": "r²SCAN", "program": "The DFT code and BoltzTraP2 26.3.1", "known_error": "In our tests on 28 metals, its plasma frequencies missed the measured ones by 13% in the median and were mostly too high, most of all in the magnets Fe and FeSn, at 1.7 and 2.6 times the measured."}, "notes": ["BoltzTraP2 interpolated the bands from 713 irreducible k-points. The sums over the Fermi surface are at 300 K, without spin–orbit coupling. The plasma frequency is Drude's, unscreened. All electrons are taken to have one mean free path λ, which isn't calculated. Correlations that make electrons heavier are left out."], "caution": "The crystal's structure or ground state is in some doubt; see the notes after the results.", "structure": {"cell": {"a": 12.266, "b": 4.012, "c": 9.403, "beta": 102.5}, "sites": [["Sr", "2a", 0, 0, 0], ["Sr", "4i", 0.3438, 0, 0.3392], ["Ge", "4i", 0.0648, 0, 0.3743], ["Ge", "4i", 0.2754, 0, 0.9355], ["Si", "4i", 0.3753, 0, 0.7327]], "relaxed_in": "r²SCAN", "starting_structure": "a calculated one from the Alexandria database"}, "values": {"plasma_frequency_eV": 3.69, "rms_fermi_velocity_1e5_m_per_s": 6.26, "resistivity_times_mean_free_path_1e-16_ohm_m2": 23.6, "lowest_plasma_frequency_eV": 2.84, "highest_plasma_frequency_eV": 4.52, "resistivity_times_mean_free_path_along_best_axis_1e-16_ohm_m2": 16.1, "resistivity_times_mean_free_path_along_worst_axis_1e-16_ohm_m2": 38.1}, "ground_state": {"method": "r²SCAN", "program": "dft", "energy_above_hull_meV_per_atom": 80, "magnetic_order": "none"}, "notes_on_the_results": {"notes": ["The plasma frequency is 4.52 eV along b, 3.52 at 21° from c and 2.84 at 8° from [101], with a root mean square of 3.69. On their own k-mesh, these sums have 0.33 states per eV and atom at the Fermi level.", "The resistivity times λ is 16.1 × 10⁻¹⁶ Ω m² along b, 25.8 at 20° from [10−1] and 38.1 at 5° from [101], with a harmonic mean of 23.6.", "The remaining notes are on the crystal's structure and ground state.", "Started from a learned potential's guess instead, DFT relaxes the crystal into another form, with space group C2/m and 25.49 Å³ per atom, which is 22 meV per atom lower, and which the energy above the hull doesn't count."]}, "run_times": {"this_property": ["r²SCAN single point with band energies, 5 runs (9 atoms, 200 k-points): from 11 s (bands at 111 k-points) to 17 s (bands at 713 k-points) on 16 vCPUs (AMD EPYC), summing to 70 s.", "BoltzTraP2, band interpolation and Boltzmann transport, 3 runs (9 atoms, 6 bands): from 6 s (111 irreducible k-points) to 7 s (263 irreducible k-points) on 4 vCPUs (AMD EPYC), summing to 19 s.", "Together these used 20 vCPU-minutes."]}}